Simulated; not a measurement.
{"formula": "WCrB2", "space_group": "I-4m2", "property": "Bader charges", "method": {"name": "r²SCAN, with Bader's analysis of the density", "program": "our DFT code", "known_error": "In our tests on over 100 crystals, our DFT code's and VASP's mean charges of an element differed by 0.01 e in the median, and by about 0.3 e at most, in perchlorates, where our DFT code's match a calculation with all the electrons."}, "notes": ["Sites are numbered by element in the order of the structure's list, and are given only where an element's atoms differ by 0.05 e or more.", "A Bader charge is not an oxidation state: in a salt it's usually smaller, and in an alloy it also counts how the atoms share the space.", "Our own script averages the atoms' charges, and gives any maximum of the density on a bond between two like atoms of a non-metal or metalloid to those atoms.", "Electrons between the atoms, as in an electride, count as an atom's unless the density has a maximum there.", "The values leave out spin–orbit coupling.", "The remaining notes are on the crystal's structure and ground state.", "r²SCAN can give a metal moments that are too large, or that the real one lacks, and can choose the wrong order."], "structure": {"cell": {"a": 3.056, "c": 16.283}, "sites": [["W", "4e", 0, 0, 0.1956], ["Cr", "4f", 0, 0.5, 0.0519], ["B", "4e", 0, 0, 0.3513], ["B", "4f", 0, 0.5, 0.5859]], "relaxed_in": "r²SCAN", "starting_structure": "a calculated one from the Open Quantum Materials Database"}, "values": {"mean_charges_e": {"W": 0.78, "Cr": 0.9, "B": -0.84}, "charges_of_unlike_sites_e": {"B1": -0.87, "B2": -0.81}, "mean_basin_volumes_Å3": {"W": 12.6, "Cr": 9.1, "B": 8.2}}, "ground_state": {"method": "r²SCAN", "program": "our DFT code", "energy_above_hull_meV_per_atom": 0, "magnetic_order": "antiferromagnetic"}, "run_times": {"this_property": ["Our DFT code, r²SCAN single point with Bader charges (16 atoms, 540 k-points, spin-polarised): 68 s on 16 vCPUs (Intel Xeon)."]}}